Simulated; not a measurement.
{"formula": "Ba7SrPt3", "space_group": "Cm", "property": "relaxed structure and formation energy", "method": {"name": "r²SCAN+rVV10", "program": "our DFT code", "known_error": "On layered crystals in our tests, it missed measured formation enthalpies by 0.08 eV per atom and volumes by 1.9% on average. Its competing phases and elements may have used any of our builds. Put on one zero, their energies agreed within 0.13 meV per atom in nine of ten, but about one magnetic run in fifty ended in another state."}, "notes": ["A learned potential took the relaxation's first steps, and DFT finished it. No distortion of lower symmetry was looked for, except any that an order of spins or orbitals brings, so the crystal may be unstable against one.", "The values with spin–orbit coupling rest on a further run, with no atom moved. All the others leave it out. In our tests on six compounds, our DFT code and VASP differed by 0.01 eV per atom on average in the coupling's effect on the formation energy.", "The hull is built from a list of measured and predicted phases of these elements, in the same method. Most of those were relaxed by a learned potential and then loosely by DFT, which in a few left the potential's cell as it was.", "In our tests the cohesive energies of 22 transition metals missed by 0.4 eV per atom on average, and a compound carries its elements' errors in proportion.", "The states at the Fermi level are averaged over about 0.1 eV.", "A label such as Ba1 counts that element's sites, in the structure's order.", "The formation energy is relative to bcc Ba, fcc Sr (ferromagnetic in r²SCAN+rVV10, unlike the real metal; the moments lower that metal by about 8 meV per Sr atom) and fcc Pt.", "Our list of phases has no other structure of this formula, so none was compared."], "values": {"formation_energy_eV_per_atom": -0.561, "energy_above_hull_meV_per_atom": 11, "cohesive_energy_eV_per_atom": 3.82, "band_gap_eV": 0.0, "states_at_fermi_level_per_eV_per_atom": 0.57, "unenhanced_sommerfeld_coefficient_mJ_per_K2_per_mol_of_atoms": 1.35, "density_g_per_cm3": 5.19, "volume_Å3_per_atom": 47.56, "magnetic_order": "none", "formation_energy_with_spin_orbit_eV_per_atom": -0.523, "band_gap_with_spin_orbit_eV": 0.0, "states_at_fermi_level_with_spin_orbit_per_eV_per_atom": 0.55, "dimensions_of_bonding": 2, "is_polar": true, "nearest_neighbours_Å": {"Sr–Pt": 3.04, "Ba–Pt": 3.07}, "neighbours": {"Ba1": "3 Pt (1 at 3.13 and 2 at 3.14 Å)", "Ba2, Ba3, Ba4 and Ba5": "2 Pt at 3.07 to 3.09 Å (93 to 95° apart)", "Sr": "3 Pt (1 at 3.04 and 2 at 3.06 Å)", "Pt1 and Pt2": "1 Sr at 3.04 to 3.06 Å and 5 Ba at 3.07 to 3.14 Å"}, "lowest_mixture_of_other_formulas": [{"formula": "Ba3Pt", "space_group": "R-3", "share_of_atoms": 0.675, "formation_energy_eV_per_atom": -0.534, "structure_is_from": "our own calculations"}, {"formula": "Ba2Pt", "space_group": "R-3m", "share_of_atoms": 0.195, "formation_energy_eV_per_atom": -0.668, "structure_is_from": "Alexandria"}, {"formula": "Sr7Pt3", "space_group": "Pnma", "share_of_atoms": 0.13, "formation_energy_eV_per_atom": -0.628, "structure_is_from": "the Materials Project"}], "energy_above_that_mixture_meV_per_atom": 11}, "structure": {"cell": {"a": 14.873, "b": 9.038, "c": 10.727, "beta": 133.48}, "sites": [["Ba", "2a", 0, 0, 0], ["Ba", "2a", 0.0675, 0, 0.673], ["Ba", "2a", 0.4992, 0, 0.9914], ["Ba", "4b", 0.2526, 0.2419, 0.507], ["Ba", "4b", 0.3122, 0.2404, 0.1603], ["Sr", "2a", 0.5564, 0, 0.6633], ["Pt", "2a", 0.2824, 0, 0.3343], ["Pt", "4b", 0.0325, 0.2507, 0.8316]], "relaxed_in": "r²SCAN+rVV10", "before_relaxation": {"source": "a calculated one from the Alexandria database", "space_group": "Cm", "cell": {"a": 14.921, "b": 9.181, "c": 10.863, "beta": 133.19}, "sites": [["Ba", "2a", 0, 0, 0], ["Ba", "2a", 0.0693, 0, 0.6749], ["Ba", "2a", 0.4969, 0, 0.9914], ["Ba", "4b", 0.2512, 0.2421, 0.5067], ["Ba", "4b", 0.3132, 0.2406, 0.162], ["Sr", "2a", 0.5544, 0, 0.6648], ["Pt", "2a", 0.2829, 0, 0.3358], ["Pt", "4b", 0.0325, 0.2512, 0.832]]}}, "notes_on_the_results": {"notes": ["The strongest bonds, judged by their lengths, form layers, and the shortest contact between those is Ba–Ba at 4.72 Å.", "The relaxed crystal is itself among the listed phases, one from Alexandria.", "No moments survive from a start with parallel spins. The first, coarse run had moments, which died in the relaxation."]}, "run_times": {"relaxation_and_ground_state": ["The learned potential PET-MAD, first guess at the structure, which DFT may not use (11 atoms): 15 s on 4 vCPUs (AMD EPYC).", "Our DFT code, r²SCAN+rVV10 single point (11 atoms, 24 k-points, spin-polarised): 1.9 min on 4 vCPUs (AMD EPYC).", "Our DFT code, r²SCAN+rVV10 single point, 2 runs (11 atoms, 4×4×4 k-mesh, light settings): 9 s and 39 s (spin-polarised) on 16 vCPUs (AMD EPYC).", "Our DFT code, r²SCAN+rVV10 relaxation, 2 runs (11 atoms): 39 s (180 k-points, 4 steps) and 2.4 min (72 k-points, spin-polarised, 5 steps) on 16 vCPUs (AMD EPYC).", "Our DFT code, r²SCAN+rVV10 single point with band energies (11 atoms, 96 k-points, bands at 139 k-points): 48 s on 16 vCPUs (AMD EPYC).", "Our DFT code, r²SCAN+rVV10 single point with density of states (11 atoms, 32 k-points, 256-point k-mesh for the density of states): 14 s on 16 vCPUs (AMD EPYC).", "Our DFT code, r²SCAN+rVV10+SOC single point with density of states (11 atoms, 32 k-points, 256-point k-mesh for the density of states): 96 s on 16 vCPUs (AMD EPYC).", "Together these used 1.9 vCPU-hours."]}}